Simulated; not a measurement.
{"formula": "LiCa2CuH6", "space_group": "Fm-3m", "property": "relaxed structure and formation energy", "method": {"name": "r²SCAN", "program": "dft", "known_error": "On compounds other than oxides and halides in our tests, it missed measured formation enthalpies by 0.06 eV per atom and volumes by 1.6% on average. Its competing phases and elements may have used any of our builds. Put on one zero, their energies agreed within 0.13 meV per atom in nine of ten, but about one magnetic run in fifty ended in another state."}, "notes": ["A learned potential took the relaxation's first steps, and DFT finished it. No distortion of lower symmetry was looked for, except any that an order of spins or orbitals brings, so the crystal may be unstable against one.", "The hull is built from a list of measured and predicted phases of these elements, in the same method. Most of those were relaxed by a learned potential and then loosely by DFT, which in a few left the potential's cell as it was.", "In our tests the cohesive energies of 22 transition metals missed by 0.4 eV per atom on average, and a compound carries its elements' errors in proportion.", "The formation energy leaves out zero-point energy, which matters with so much hydrogen.", "The formation energy is relative to bcc Li, fcc Ca, fcc Cu and H₂ molecules.", "Our list of phases has no other structure of this formula, so none was compared."], "caution": "Some of these results are doubtful; see the notes after them.", "structure": {"cell": {"a": 7.218}, "sites": [["Li", "4a", 0, 0, 0], ["Ca", "8c", 0.25, 0.25, 0.25], ["Cu", "4b", 0.5, 0.5, 0.5], ["H", "24e", 0.2548, 0, 0]], "relaxed_in": "r²SCAN", "before_relaxation": {"source": "a calculated one from the Open Quantum Materials Database", "space_group": "Fm-3m", "cell": {"a": 7.17}, "sites": [["Li", "4a", 0, 0, 0], ["Ca", "8c", 0.25, 0.25, 0.25], ["Cu", "4b", 0.5, 0.5, 0.5], ["H", "24e", 0.2535, 0, 0]]}}, "values": {"formation_energy_eV_per_atom": -0.449, "energy_above_hull_meV_per_atom": 48, "cohesive_energy_eV_per_atom": 2.81, "band_gap_eV": 0.48, "gap_is_direct": true, "least_direct_gap_eV": 0.48, "density_g_per_cm3": 2.77, "volume_Å3_per_atom": 9.4, "magnetic_order": "none", "dimensions_of_bonding": 3, "is_polar": false, "nearest_neighbours_Å": {"Cu–H": 1.77, "Li–H": 1.84, "Ca–H": 2.55}, "neighbours": {"Li": "6 H at 1.84 Å [LiH₆ octahedron]", "Ca": "12 H at 2.55 Å [CaH₁₂ cuboctahedron]", "Cu": "6 H at 1.77 Å [CuH₆ octahedron]", "H": "1 Cu at 1.77 Å, 1 Li at 1.84 Å and 4 Ca at 2.55 Å"}, "shortest_distances_of_other_pairs_Å": {"Li–Ca": 3.13, "Ca–Cu": 3.13, "Li–Cu": 3.61, "Ca–Ca": 3.61}, "lowest_mixture_of_other_formulas": [{"formula": "CaH2", "space_group": "Pnma", "share_of_atoms": 0.6, "formation_energy_eV_per_atom": -0.673, "structure_is_from": "the Materials Project"}, {"formula": "LiH", "space_group": "Fm-3m", "share_of_atoms": 0.2, "formation_energy_eV_per_atom": -0.468, "structure_is_from": "the Materials Project"}, {"formula": "Cu", "share_of_atoms": 0.1}, {"formula": "H2", "share_of_atoms": 0.1}], "energy_above_that_mixture_meV_per_atom": 48}, "notes_on_the_results": {"notes": ["With a gap as narrow as this crystal's, r²SCAN can put the wrong valley lowest, as it does in Ge.", "Through its 6 H, Li shares faces with 8 Ca, and corners with 6 Cu. Through its 12 H, Ca shares faces with 4 Li, 6 Ca and 4 Cu, and corners with 12 Ca. Through its 6 H, Cu shares faces with 8 Ca, and corners with 6 Li.", "No moments survive from a start with parallel spins.", "The band gap is direct, at X.", "In r²SCAN, a gap as narrow as this crystal's is often half the real one, or less."]}, "run_times": {"relaxation_and_ground_state": ["The learned potential PET-MAD, first guess at the structure, which DFT may not use (10 atoms): 12 s on 4 vCPUs (AMD EPYC).", "r²SCAN single point, 3 runs (10 atoms): from 5 s (8×8×8 k-mesh) to 12 s (5×5×5 k-mesh, spin-polarised) on 4 vCPUs, summing to 23 s.", "r²SCAN relaxation (10 atoms, 6×6×6 k-mesh, 6 steps): 8 s on 4 vCPUs (Intel Xeon).", "r²SCAN single point with band energies, 3 runs (10 atoms, 6×6×6 k-mesh): from 5 s (bands at 6 k-points) to 8 s (bands at 68 k-points) on 4 vCPUs (Intel Xeon), summing to 20 s.", "Together these used 4.2 vCPU-minutes."]}}